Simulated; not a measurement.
{"formula": "Mg30CoFeO32", "space_group": "P4/mmm", "property": "band gap", "method": {"name": "HSE06, without phonons or spin–orbit coupling", "program": "dft", "known_error": "In our tests on 44 magnetic insulators of 3d metals, HSE06 missed the measured gap, mostly an edge of absorption, by 0.7 eV on average, and was usually too wide."}, "notes": ["Whether the gap is direct is left open, since the calculated cell is nearly 32 copies of a smaller one, whose bands it folds together.", "Excitations within a partly filled d shell can absorb light far below this gap.", "The remaining notes are on the crystal's structure and ground state.", "r²SCAN+U can choose the wrong magnetic order, or give one to a crystal that really has none."], "caution": "The crystal's structure or ground state is in some doubt; see the notes after the results.", "structure": {"cell": {"a": 8.42, "c": 8.429}, "sites": [["Mg", "1a", 0, 0, 0], ["Mg", "1b", 0, 0, 0.5], ["Mg", "2e", 0, 0.5, 0.5], ["Mg", "2f", 0, 0.5, 0], ["Mg", "4j", 0.2503, 0.2503, 0], ["Mg", "4k", 0.2494, 0.2494, 0.5], ["Mg", "8s", 0.2501, 0, 0.2498], ["Mg", "8t", 0.25, 0.5, 0.2493], ["Co", "1c", 0.5, 0.5, 0], ["Fe", "1d", 0.5, 0.5, 0.5], ["O", "2g", 0, 0, 0.2501], ["O", "2h", 0.5, 0.5, 0.2459], ["O", "4i", 0, 0.5, 0.2501], ["O", "4l", 0.2496, 0, 0], ["O", "4m", 0.2497, 0, 0.5], ["O", "4n", 0.2459, 0.5, 0], ["O", "4o", 0.2466, 0.5, 0.5], ["O", "8r", 0.2504, 0.2504, 0.2501]], "relaxed_in": "r²SCAN+U (U = 2.3 eV on Co and 2.5 eV on Fe)", "starting_structure": "a calculated one from the Materials Project"}, "values": {"band_gap_eV": 3.25, "gap_type": null, "least_direct_gap_eV": null, "sizes_of_the_largest_moments_within_atomic_spheres_μB": {"Fe": 3.46, "Co": 2.59}}, "ground_state": {"method": "r²SCAN+U", "program": "dft", "energy_above_hull_meV_per_atom": 6, "band_gap_eV": 2.43, "magnetic_order": "ferrimagnetic", "kind_of_order_is_decided_in_this_method": false}, "notes_on_the_results": {"notes": ["The remaining notes are on the crystal's structure and ground state.", "The lowest calculated mixture of competing phases rests on the fitted energy of Co, with which that metal's compounds are usually off by 0.1 eV for each of its atoms, and seldom by over 0.3. Alloys and other metal-rich compounds of Co are left out in r²SCAN+U, and one of them might lower the mixture.", "The magnetic order is undecided, since the lowest states are too close to rank with confidence."]}, "run_times": {"this_property": ["HSE06 single point with band energies (64 atoms, 12 k-points, bands at 4 k-points, spin-polarised): 5.9 min on 32 vCPUs (Intel Xeon)."]}}